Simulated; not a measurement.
{"step": "HCOOH* → CHOH* + O*", "covered_by": "CO*, 12 in the cell, or 10.7 a nm²", "face": "Mo(110)", "about": "Part of a network of reactions for the thermal atomic layer deposition of Mo on itself. The slab was cut from the crystal at rev-vdW-DF2's lattice (a = 3.149 Å), and is 6.7 Å thick, with its lowest 50% of atoms held. In rev-vdW-DF2's tests of this slab with Cl, CO and an adatom, a finer k-mesh than the energies' moved an energy of adsorption by up to 0.03 eV (1.5%), a wider cell (where the site was the same) by 0.02 eV (0.8%), and more held layers by 0.02 eV (0.9%), where the percentages are of those energies' mean size. ", "method": "Plane-wave PAW DFT in our DFT code. rev-vdW-DF2 made the structures and vibrations, from starts that learned potentials proposed, and r²SCAN+rVV10, optB88-vdW and RPBE are single points on those structures. optB88-vdW is close kin to rev-vdW-DF2, so their agreement shows little. RPBE has no dispersion, so it binds large fragments too weakly, to the slab and to each other. A star marks what is adsorbed. Energies are electronic, with no zero-point energy unless they say so. PET-MAD ran with D3 dispersion. The slab is Mo64, with its lowest 32 atoms held, in a cell of 1.12 nm² by 22.5 Å, with a dipole correction. Its k-mesh is 2×2 shifted for structures and 3×3 for energies, which are extrapolated from a Gaussian smearing of 0.2 eV. Each energy had a search for lower electronic states. rev-vdW-DF2's also tested for a magnet, and the other methods have spin only where it found one. In a bond or a structure the slab's atoms are marked (s) and the layer's (l), and z is from the slab's highest atom under the layer alone. Atoms count as bonded within 1.22 times the sum of their covalent radii plus 0.1 Å, and hollows of different stacking aren't told apart. Wavenumbers are with the slab held still, so by the reduced mass the stretch of a bond to one of its atoms is too low, by up to about half where that atom is much the lighter. The layer is held still too, so the stretch of a heavy atom's bond to one of its light atoms can be several times too low. The layer's copies are spectators, and whatever the equation names is added to them. Every structure has that same count, which stay whole on the slab but are arranged anew, and its energy is taken against the layer alone, as its own search arranged it, which needn't be the lowest way. What is added can squeeze the spectators into the rest of a small cell, which can cost more than on a wide face at this coverage. Only a metal atom that is added, bare or in a complex, may bond to spectators, and not if one of its ligands is their like. Any other bond to one counts as another species, and so as another step. Whether such a layer would form, or last at a process's temperature, isn't tested here. Each reactant and product is at its lowest found, in a cell of its own with the whole layer.", "the_layer_alone_in_rev-vdW-DF2": {"copies_by_their_bonds": {"C to 1 Mo": 8, "C to 3 Mo": 4}}, "search": "The learned potential PET-MAD began 18 scans and 40 guesses with the bonds half made, tried tops in 64 further arrangements of the spectators, and refined the lowest. DFT tried 3 of its lowest paths, and a lower one may exist. Moves between sites, of the spectators too, are taken to be faster than the step.", "known_errors": ["Against 15 barriers of small molecules on Ru, Rh, Ir and NiAl, derived from measurements (three are those of functionals that match molecular beams, one of them RPBE), the mean absolute error was 0.41 eV (46% of the mean size) in rev-vdW-DF2, 0.50 (55%) in r²SCAN+rVV10, 0.35 (39%) in optB88-vdW and 0.16 (18%) in RPBE. On average rev-vdW-DF2 put the 7 from the gas 0.56 eV (77%) too low, the 5 splittings on the surface 0.29 eV (31%) too low and the 3 recombinations 0.28 eV (22%) too high. In rev-vdW-DF2, 29 differences between them of over 0.2 eV (0.87 on average) were 58% off, and 86% had the right sign. So rev-vdW-DF2 missed our pass mark (0.2 eV and 25%, with differences under 50% off and 85% right in sign). RPBE met it. Trends between faces are barely tested. No measured case had a halogen, a precursor or a large ligand, or was on Mo or a silicide.", "That check is of clean faces. Among spectators only two values were checked, water's binding among O on Ru and CO's barrier to burning among O on Rh (with 0.44 of a layer, against the measured 0.5), and the mean absolute error was 0.18 eV (20% of the mean size) in rev-vdW-DF2, 0.33 (37%) in r²SCAN+rVV10, 0.18 (21%) in optB88-vdW and 0.27 (30%) in RPBE. These are too few for a pass.", "A lower arrangement may exist. A fragment that is no step's reactant has seldom had such a start.", "Of 161 random states and tops on covered faces, a search twice as long from another seed found one lower by over 0.1 eV for 29 (18%), by 1.12 eV at most, and only a higher one for 25. It found one for 1 of the 2 that had none.", "In 14 random cases with no spin in the narrower cells, VASP's r²SCAN+rVV10 gave the saddles' heights over their two ends within 0.008 eV of this program's on average (1.0% of their mean size), and 0.04 eV at worst."], "outcome": "The top is a saddle that was converged on DFT's forces, with a negative curvature along its mode. DFT relaxations from its two sides gave the structures before and after it. Those could stop at 0.05 eV/Å, so either may be a shelf and no true minimum.", "top_above_the_reactants_eV": {"covered": {"rev-vdW-DF2": 0.78, "r²SCAN+rVV10": 0.76, "optB88-vdW": 0.82, "RPBE": 1.31, "range": "0.55 eV, 60% of their mean size (0.06 eV without RPBE)"}, "clean": {"rev-vdW-DF2": 0.38, "r²SCAN+rVV10": 0.4, "optB88-vdW": 0.36, "RPBE": 0.39}}, "top_above_the_free_molecule_eV": {"covered": {"rev-vdW-DF2": 0.06, "r²SCAN+rVV10": -0.24, "optB88-vdW": 0.15, "RPBE": 2.0, "range": "2.24 eV, 366% of their mean size (0.39 eV without RPBE)", "signs": "differ"}, "clean": {"rev-vdW-DF2": -1.31, "r²SCAN+rVV10": -1.54, "optB88-vdW": -1.36, "RPBE": -0.28}}, "top_above_the_products_eV": {"covered": {"rev-vdW-DF2": 1.33, "r²SCAN+rVV10": 1.46, "optB88-vdW": 1.23, "RPBE": 1.33, "range": "0.23 eV, 17% of their mean size (0.23 eV without RPBE)"}, "clean": {"rev-vdW-DF2": 1.51, "r²SCAN+rVV10": 1.61, "optB88-vdW": 1.46, "RPBE": 1.51}}, "reaction_energy_eV": {"covered": {"rev-vdW-DF2": -0.55, "r²SCAN+rVV10": -0.7, "optB88-vdW": -0.42, "RPBE": -0.02, "range": "0.68 eV, 161% of their mean size (0.28 eV without RPBE)", "signs": "too near zero to tell"}, "clean": {"rev-vdW-DF2": -1.13, "r²SCAN+rVV10": -1.21, "optB88-vdW": -1.1, "RPBE": -1.12}}, "rise_of_the_top_from_the_clean_face_eV": {"rev-vdW-DF2": 1.37, "r²SCAN+rVV10": 1.3, "optB88-vdW": 1.51, "RPBE": 2.28, "range": "0.98 eV, 61% of their mean size (0.21 eV without RPBE)", "signs": "agree"}, "rates": {"about": "By transition-state theory, at kT/h over the highest in free energy of the top and the two sides, with no tunnelling, diffusion or count of equivalent paths. Where two fragments meet, a constant is per site, and is to be multiplied by both coverages. The adsorbate's atoms vibrate harmonically on a rigid slab, with imaginary modes and those under 50 cm⁻¹ raised to that, which understates the entropy of what is loosely bound. They leave out the layer's own vibrations and the entropy of its arrangements.", "°C": [200, 300, 400], "forward": {"rev-vdW-DF2_zero_point_change_to_the_top_eV": -0.1, "rev-vdW-DF2_prefactor_over_the_top_at_300_°C_per_s": "2.9e+12", "log10_rate_constant_per_s": {"rev-vdW-DF2": [5.2, 6.5, 7.4], "r²SCAN+rVV10": [5.3, 6.6, 7.5], "optB88-vdW": [4.7, 6.1, 7.1], "RPBE": [-0.5, 1.8, 3.4], "range": [5.8, 4.8, 4.1], "range_without_RPBE": [0.6, 0.5, 0.4]}}, "backward": {"rev-vdW-DF2_zero_point_change_to_the_top_eV": 0.02, "rev-vdW-DF2_prefactor_over_the_top_at_300_°C_per_s": "7.8e+12", "log10_rate_constant_per_s": {"rev-vdW-DF2": [-1.5, 1.0, 2.8], "r²SCAN+rVV10": [-2.9, -0.1, 1.9], "optB88-vdW": [-0.5, 1.9, 3.5], "RPBE": [-1.6, 1.0, 2.8], "range": [2.4, 2.0, 1.6], "range_without_RPBE": [2.4, 2.0, 1.6]}}, "from_the_gas": {"about": "Of an ideal gas that is trapped at every collision, and then either leaves or takes this step, on 15 sites a nm². It assumes a free way to where the path begins, which may be a ready hole in the layer, so the real chance may be orders of magnitude lower.", "collisions_per_site_and_s_at_10_Pa": [12000.0, 11000.0, 10000.0], "log10_chance_per_collision_if_the_way_in_is_free": {"rev-vdW-DF2": [-5.9, -5.7, -5.6], "r²SCAN+rVV10": [-2.7, -3.1, -3.3], "optB88-vdW": [-6.8, -6.5, -6.2], "RPBE": [-26.6, -22.8, -20.1], "range": [23.9, 19.7, 16.8], "range_without_RPBE": [4.1, 3.4, 2.9]}}}, "in_rev-vdW-DF2": {"apart": {"HCOOH*": "O to 2 Mo", "CHOH*": "C to 3 Mo; O to 1 Mo", "O*": "O to 3 Mo"}, "along_the_path": {"before": {"eV_against_the_top_on_the_structures_mesh": -0.62, "parting_O1–C2_Å": 1.41, "bonded": "O to 3 Mo; C to 1 Mo; O to 1 Mo"}, "top": {"eV_against_the_top_on_the_structures_mesh": 0.0, "parting_O1–C2_Å": 2.1, "bonded": "O to 3 Mo; C to 1 Mo; O to 1 Mo"}, "after": {"eV_against_the_top_on_the_structures_mesh": -0.54, "parting_O1–C2_Å": 2.69, "bonded": "O to 3 Mo; C to 3 Mo; O to 1 Mo"}}, "at_the_top": {"bonds_to_the_slab_Å": {"O1–Mo(s)": [2.02, 2.03, 2.14], "C2–Mo(s)": [2.09], "O4–Mo(s)": [2.31]}, "own_bonds_Å": {"C2–H3": 1.1, "C2–O4": 1.33, "O4–H5": 1.0}, "bader_charge_e": -0.95, "bader_charges_e": {"O1": -1.0, "C2": 0.44, "H3": 0.14, "O4": -1.16, "H5": 0.63}, "work_function_eV": {"the_layer_alone": 6.63, "with_it": 6.2}, "wavenumbers_cm-1": "192i 195 221 326 372 414 464 499 579 877 1063 1203 1295 2981 3298", "to_the_nearest_spectators_Å": ["H5–O(l) 1.98", "C2–C(l) 2.55", "O1–C(l) 2.76"], "structure_Å": "O1 0.00 0.00 1.18; C2 1.90 0.35 2.00; H3 1.64 0.87 2.94; O4 2.23 -0.93 2.12; H5 2.08 -1.43 2.97; Mo(s) -1.24 1.00 -0.08; Mo(s) -0.24 -1.57 -0.08; Mo(s) 1.55 0.93 0.02; Mo(s) 2.56 -1.63 -0.05; O(l) 2.37 -3.39 2.87; C(l) 4.26 1.32 2.00; C(l) -2.52 -0.90 1.84"}}, "notes": ["In RPBE the reactant lies above the free molecule at this structure, so barriers and rates from that state mean little there."], "doubts": ["The barrier to getting through the layer from the gas has no estimate here, and may be what limits this step.", "Some of these results are doubtful; see the notes after them."], "notes_on_the_results": {"doubts": ["In rev-vdW-DF2 1 of 5 starts of CHOH* on the clean face didn't stay as they were. The lowest of those became COH* + H*, 0.67 eV below the given state, which may be short-lived."]}, "run_times": ["a search for a fragment's layers with the learned potential PET-MAD (104 atoms): 2,762 s on 16 vCPUs (AMD EPYC).", "anneals by molecular dynamics, and relaxations with a learned potential, and not DFT (88 atoms): 91 s on one shared H100.", "relaxations with a learned potential, and not DFT (88 atoms): 1 s on one shared H100.", "rev-vdW-DF2 relaxation of a slab in our DFT code, 4 runs (88 atoms): 81 to 189 s each on 16 vCPUs (AMD EPYC).", "rev-vdW-DF2 single point on a slab in our DFT code, with a search for lower electronic states, 3 runs (88 to 93 atoms): 35 to 343 s each on 16 vCPUs (AMD EPYC, Intel Xeon).", "a search for a fragment's poses with the learned potential PET-MAD (69 atoms): 295 s on 16 vCPUs (AMD EPYC).", "a search for a step's saddles with the learned potential PET-MAD, 2 runs (69 to 93 atoms): 1,111 to 1,169 s each on 16 vCPUs (AMD EPYC, Intel Xeon).", "a search for a fragment's poses among spectators with the learned potential PET-MAD (93 atoms): 405 s on 16 vCPUs (Intel Xeon).", "rev-vdW-DF2 search for a saddle and its ends in our DFT code, with the learned potential PET-MAD choosing the steps (93 atoms): 1,688 s on 16 vCPUs (Intel Xeon).", "r²SCAN+rVV10 single point on a slab in our DFT code, with a search for lower electronic states, 2 runs (88 to 93 atoms): 129 to 198 s each on 16 vCPUs (AMD EPYC, Intel Xeon).", "optB88-vdW single point on a slab in our DFT code, with a search for lower electronic states, 2 runs (88 to 93 atoms): 37 to 55 s each on 16 vCPUs (AMD EPYC).", "RPBE single point on a slab in our DFT code, with a search for lower electronic states, 2 runs (88 to 93 atoms): 42 to 261 s each on 16 vCPUs (AMD EPYC, Intel Xeon).", "rev-vdW-DF2 force constants of an adsorbate by finite differences in our DFT code (93 atoms): 923 s on 16 vCPUs (Intel Xeon)."]}